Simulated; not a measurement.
{"formula": "LuBr3", "space_group": "C2/m", "property": "relaxed structure and formation energy", "method": {"name": "r²SCAN+rVV10", "program": "dft", "known_error": "On layered crystals in our tests, it missed measured formation enthalpies by 0.08 eV per atom and volumes by 1.9% on average. Its competing phases and elements may have used any of our builds. Put on one zero, their energies agreed within 0.13 meV per atom in nine of ten, but about one magnetic run in fifty ended in another state."}, "notes": ["A learned potential took the relaxation's first steps, and DFT finished it. No distortion of lower symmetry was looked for, except any that an order of spins or orbitals brings, so the crystal may be unstable against one.", "The hull is built from a list of measured and predicted phases of these elements, in the same method. Most of those were relaxed by a learned potential and then loosely by DFT, which in a few left the potential's cell as it was.", "A label such as Br1 counts that element's sites, in the structure's order.", "The formation energy is relative to hcp Lu (ferromagnetic in r²SCAN+rVV10, unlike the real metal; the moments lower that metal by about 25 meV per Lu atom) and solid Br₂.", "The gap of a halide in r²SCAN+rVV10 is typically 25 to 35% too narrow, by our tests."], "caution": "Some of these results are doubtful; see the notes after them.", "values": {"formation_energy_eV_per_atom": -2.062, "energy_above_hull_meV_per_atom": 0, "cohesive_energy_eV_per_atom": 4.32, "band_gap_eV": 4.28, "gap_is_direct": false, "least_direct_gap_eV": 4.31, "density_g_per_cm3": 5.27, "volume_Å3_per_atom": 32.69, "magnetic_order": "none", "dimensions_of_bonding": 2, "is_polar": false, "nearest_neighbours_Å": {"Lu–Br": 2.74}, "neighbours": {"Lu": "6 Br at 2.74 Å [LuBr₆ octahedron, angles 87 to 93°]", "Br1": "2 Lu at 2.74 Å (93° apart)", "Br2": "2 Lu at 2.74 Å (93° apart)"}, "shortest_distances_of_other_pairs_Å": {"Lu–Lu": 3.97}, "lowest_mixture_of_other_formulas": [{"formula": "Lu2Br5", "space_group": "P2_1/m", "share_of_atoms": 0.875, "formation_energy_eV_per_atom": -1.907, "structure_is_by_analogy": true}, {"formula": "Br2", "share_of_atoms": 0.125}], "energy_above_that_mixture_meV_per_atom": -393}, "measured": ["Measured on LuBr3 (rhombohedral, R-3): density 5.17 g/cm³.", "Measured on LuBr3 (R-3): density 5.17 g/cm³ (given as specific gravity)."], "structure": {"cell": {"a": 6.902, "b": 11.933, "c": 6.749, "beta": 109.8}, "sites": [["Lu", "4g", 0, 0.1664, 0], ["Br", "4i", 0.2307, 0, 0.2501], ["Br", "8j", 0.2448, 0.174, 0.7548]], "relaxed_in": "r²SCAN+rVV10", "before_relaxation": {"source": "a calculated one from the Alexandria database", "space_group": "C2/m", "cell": {"a": 7.072, "b": 12.239, "c": 7.381, "beta": 108.52}, "sites": [["Lu", "4g", 0, 0.1665, 0], ["Br", "4i", 0.2109, 0, 0.2279], ["Br", "8j", 0.2436, 0.1815, 0.7737]]}}, "notes_on_the_results": {"notes": ["Through its 6 Br, Lu shares edges with 3 Lu.", "The strongest bonds, judged by their lengths, form layers, and the shortest contact between those is Br–Br at 3.91 Å.", "Learned potentials relaxed some other structures of this formula and put them higher, and DFT didn't calculate them, so one may still be lower.", "No moments survive from a start with parallel spins.", "The band gap is indirect, from Γ to the zone-boundary point k = (0, 1, 0). The least direct gap lies at the zone-boundary point k = (0, 1, 0). Here k is in the reciprocal axes of the conventional cell."]}, "run_times": {"relaxation_and_ground_state": ["The learned potential PET-MAD, first guess at the structure, which DFT may not use (8 atoms): 17 s on 4 vCPUs (AMD EPYC).", "r²SCAN+rVV10 single point (8 atoms, 36 k-points, spin-polarised): 16 s on 4 vCPUs (Intel Xeon).", "r²SCAN+rVV10 relaxation (8 atoms, 36 k-points, 6 steps): 21 s on 4 vCPUs (Intel Xeon).", "r²SCAN+rVV10 relaxation (8 atoms, 180 k-points, 2 steps): 9 s on 16 vCPUs (Intel Xeon).", "r²SCAN+rVV10 single point with band energies (8 atoms, 36 k-points, bands at 68 k-points): 6 s on 16 vCPUs (Intel Xeon).", "r²SCAN+rVV10 single point with band energies (8 atoms, 36 k-points, bands at 10 k-points): 11 s on 4 vCPUs (Intel Xeon).", "Together these used 8.3 vCPU-minutes."]}}